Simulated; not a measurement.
{"formula": "EuB2O4Cl", "space_group": "P-1", "property": "magnetic ordering temperature, exchange couplings and magnons", "method": {"name": "r²SCAN+U (U = 5.4 eV on Eu) linear response, with a classical Monte Carlo", "program": "The DFT code and UppASD 6.0.2", "known_error": "Our tests had too few crystals with such spins to give its error."}, "notes": ["These values belong to the calculated collinear order, which may well not be the real one, and another order would have others.", "The spins are turned slightly, with all the electrons free to relax, and the energy is mapped on E = −Σ J e·e over pairs of unit vectors, so a positive J favours parallel spins.", "The response is on a k-mesh of 144 points, with 172 empty bands and a smearing of 0.05 eV.", "The Curie–Weiss temperature is much rougher than an ordering temperature, and can have the wrong sign where couplings compete.", "With the same couplings, quantum spins S would have mean-field and Curie–Weiss temperatures (S + 1)/S times as large as these classical ones.", "The model leaves out the spins' dipolar energy, which matters where they order at a few kelvin.", "With a U the couplings and magnons may still be too strong. Classical spins order too low, which can hide that in the temperature.", "The remaining notes are on the crystal's structure and ground state.", "r²SCAN puts Eu's filled 4f levels too high, which narrows the gap of a compound of divalent Eu or closes it, and its volume can be 5% too small. It also binds trivalent Eu too weakly, by about 0.6 eV for each Eu atom beyond its usual error, in our test against measurement.", "Beside the open 4f shell of trivalent Ce, Eu or Yb, the gap in r²SCAN usually opens at the 4f levels, and was 4 to 8 times too narrow in our tests on five oxides.", "r²SCAN can choose the wrong magnetic order, or give one to a crystal that really has none."], "caution": "Some of these results are doubtful; see the notes after them.", "values": {"curie_temperature_K": null}, "structure": {"cell": {"a": 4.211, "b": 6.448, "c": 8.086, "alpha": 82.48, "beta": 86.64, "gamma": 72.36}, "sites": [["Eu", "2i", 0.1688, 0.0436, 0.2142], ["B", "2i", 0.1862, 0.346, 0.8513], ["B", "2i", 0.4121, 0.4395, 0.1966], ["O", "2i", 0.0752, 0.464, 0.1789], ["O", "2i", 0.1676, 0.1511, 0.9229], ["O", "2i", 0.3916, 0.7651, 0.7904], ["O", "2i", 0.5034, 0.367, 0.8138], ["Cl", "2i", 0.1257, 0.2019, 0.5393]], "relaxed_in": "r²SCAN", "starting_structure": "a guess, made by putting other elements into another crystal's structure, and relaxing or resizing it with learned potentials"}, "ground_state": {"method": "r²SCAN", "program": "dft", "energy_above_hull_meV_per_atom": 33, "magnetic_order": "ferromagnetic"}, "notes_on_the_results": {"notes": ["None of the figures below is given as a value, since its Eu has the moment of the trivalent ion, whose real orbital moment cancels its spin, so that the real crystal may lack the model's spins on Eu.", "In this calculation it is an insulator. Its spins are Eu 6.00 μB, with what they induce around them.", "The chief couplings in meV, each with the first atom's number of such neighbours: Eu–Eu +0.02 (1 at 3.99 Å), +0.09 (2 at 4.21 Å), +0.06 (1 at 4.30 Å), +0.07 (1 at 4.77 Å), −0.02 (2 at 8.09 Å).", "All of one atom's couplings add up to: Eu +0.27 meV. The model fades them out between 7 and 14 Å, and each sum is of the faded ones, though the chief couplings are given whole.", "Cooled in UppASD, the model ends in a spiral with a period of about 12 Å, 0.01 meV per spin below this order. That gain is 9.8% of the cooled state's energy. In that state the Eu–Eu pairs at 6.45 Å that are parallel in this order have a mean cosine of −0.98, and the Eu–Eu pairs at 8.09 Å that are parallel in this order have a mean cosine of +0.42.", "In a classical Monte Carlo (UppASD) the cooled state orders at 0.50 K, against 1.1 K in mean field. That state isn't the collinear order that was calculated. Couplings from small turns may not hold so far from the calculated order, so they suggest only that turning some spins would lower it. The Curie–Weiss temperature is +1.0 K for these classical spins.", "In our tests this response put near neighbours' couplings up to about 4 meV too far in favour of the order that it started from. With couplings as weak as these, that can decide whether the order is stable, and raise its temperature and its magnons' energies and speeds.", "The remaining notes are on the crystal's structure and ground state.", "Its Eu has a moment of about 6 μB, which marks it as trivalent, or nearly so. The real trivalent ion has no moment in its ground state, since its orbital moment, which is left out here, cancels its spin. r²SCAN also puts its one empty majority-spin 4f level at or just above the Fermi level, which closes any real gap or makes it far too narrow."]}, "run_times": {"this_property": ["r²SCAN+U single point (16 atoms, 84 k-points, spin-polarised, light settings): 17 s on 16 vCPUs (Intel Xeon).", "r²SCAN+U single point with exchange couplings (16 atoms, 144 k-points, spin-polarised): 18 min on 16 vCPUs (Intel Xeon).", "UppASD, classical Heisenberg Monte Carlo temperature scan with the model's ground state (2 spins and 111 couplings per cell, supercells of some thousands of spins): 2.5 min on 16 vCPUs (AMD EPYC).", "Together these used 5.5 vCPU-hours."]}}